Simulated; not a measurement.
{"formula": "ZnGaAlO4", "space_group": "Imma", "property": "point defect", "of": {"defect": "Al vacancy"}, "method": {"name": "r²SCAN supercell at one k-point, searched from several starting structures in PBEsol, corrected for its size, and set against HSE06's band edges", "program": "VASP 6.6.1, with our DFT code for the band edges and the permittivity, and pydefect 0.10.1 for the correction", "known_error": "This sort of defect wasn't checked systematically, but donors' levels deeper than 0.1 eV were 0.4 eV from measured ones on average, and anion vacancies' 0.6 eV, and localised holes were up to 0.8 eV too deep; formation energies were 0.5 eV off for Schottky and Frenkel pairs, nearly all in halides, and a like calculation of neutral oxygen vacancies was 0.8 eV off."}, "notes": ["Charges from +3 to −3 were calculated, in a supercell of 84 atoms whose images lie 10.0 Å apart. There, at one mean-value k-point, away from Γ, VASP relaxed 54 defect structures with PBEsol, and then, with r²SCAN, the best at each charge that the defect held. A relaxation stops, often at its first step in the second functional, once it is predicted to gain under 4 meV more in the first or 8 meV in the second, and that gain is counted. One that runs out of steps may have up to 50 meV left. The size correction (after Kumagai and Oba) uses a static permittivity of 9.4 to 9.7 by axis.", "At a charge of −1 or above, the vacancy's holes can bond the anions around it in many ways. So further starting structures brought those anions together, or moved one towards the empty site. The most promising new structures, if any, were also relaxed in r²SCAN, and count where it finds them clearly lower. A still lower one isn't ruled out.", "The remaining notes are on the crystal's structure and ground state.", "The gap in r²SCAN is typically 20 to 30% too narrow, by our tests."], "caution": "Some of these results are doubtful; see the notes after them.", "structure": {"cell": {"a": 5.76, "b": 5.835, "c": 8.22}, "sites": [["Zn", "4e", 0, 0.25, 0.6266], ["Ga", "4a", 0, 0, 0], ["Al", "4c", 0.25, 0.25, 0.25], ["O", "8h", 0, 0.0309, 0.2414], ["O", "8i", 0.2298, 0.25, 0.0176]], "relaxed_in": "r²SCAN", "starting_structure": "a calculated one from the Alexandria database"}, "values": {"host_band_gap_eV": 5.1, "stable_charges": null, "transition_levels": [{"charges": "-1/-2", "above_valence_band_eV": null, "below_conduction_band_eV": null}, {"charges": "-2/-3", "above_valence_band_eV": 2.81, "below_conduction_band_eV": 2.29, "kind": "hole localised at the defect"}], "formation_energy_with_fermi_level_at_valence_band_top_eV": {"+2": 4.63, "+1": 5.2, "-1": null, "-2": 9.33, "-3": 12.14}, "formation_energy_with_fermi_level_in_mid_gap_eV": 4.23, "growth_for_these_energies": {"favours_the_defect": "most", "chemical_potentials_from_elements_at_0_K_eV": {"Al": -6.85}, "in_equilibrium_with": ["the phases into which the crystal would decompose, in its place", "O₂ gas at 1000 K and 1 bar", "solid ZnAl₂O₄ from the Materials Project", "solid ZnO from the Materials Project"]}, "opposite_growth": {"chemical_potentials_from_elements_at_0_K_eV": {"Al": -3.13}, "in_equilibrium_with": ["the phases into which the crystal would decompose, in its place", "elemental Zn", "solid ZnAl₂O₄ from the Materials Project", "solid ZnGa₂O₄ from the Materials Project", "solid GaO from our own calculations"], "adds_to_formation_energy_eV": 3.72}, "unpaired_electrons": {"-2": 1, "-3": 0}, "capture_of_a_carrier": {"charge_before": -2, "captures": "electron", "zero_phonon_line_eV": 2.29, "relaxation_energy_eV": 1.08, "mean_phonon_energy_meV": 62, "huang_rhys_factor": 17.3, "classical_barrier_to_nonradiative_capture_eV": 0.34, "emission_peak_if_radiative_eV": 1.22, "emission_width_at_300_K_eV": 0.67}}, "ground_state": {"method": "r²SCAN", "program": "our DFT code", "energy_above_hull_meV_per_atom": 8, "magnetic_order": "none"}, "notes_on_the_results": {"notes": ["Aligned by the mean electrostatic potential, HSE06's valence-band top lies 0.88 eV below r²SCAN's, and its conduction-band bottom 0.29 eV above r²SCAN's, whose gap is 3.93 eV with the supercell's settings. Unless it is said below, a deep level stays put while those edges move, so its depth changes by that edge's shift.", "At the level (−2/−3) the hole is localised on a single O (one with 1 Al, 1 Ga and 1 Zn neighbours). Its energy is taken from the orbital that it empties, in the distorted cell with that orbital filled, since r²SCAN would spread it out, and moves with the valence-band top from r²SCAN to HSE06.", "At a charge of −3, its 6 nearest O (at first 1.92 Å away) move about 0.25 Å outwards. At a charge of +1, one O atom nearby moves 1.7 Å, into the empty site, and then has 2 O at 1.51 Å. At a charge of +2, with one unpaired electron and 60% of the atoms' spin on one O, one O atom nearby moves 1.8 Å, into the empty site, and then has 2 O at 1.46 to 1.50 Å. At a charge of −2 the defect has the localised hole. 77% of its orbital is on one O. The O's bond to Al, of 1.82 Å, lengthens by 0.12 Å, its bond to Zn, of 1.87 Å, lengthens by 0.08 Å, and its bond to Ga, of 1.89 Å, lengthens by 0.15 Å.", "These energies put the crystal 8 meV per atom above its competing phases of other formulas, which is within the functional's error, so it is taken as level with them, which narrows the chemical potentials' range or fixes them.", "At a charge of −2 the defect can capture an electron from the conduction-band bottom, which frees 2.29 eV. The atoms then move, by 1.7 amu^½ Å in mass-weighted distance, and give 1.08 eV to phonons, so the emission peaks at 1.22 eV. Of that relaxation, 0.37 eV is the correction for the cell's size, mostly for the ions' polarisation beyond it. The motion and its forces are only those within the cell. By the forces that set off that motion, the phonons' mean energy is 62 meV, and so the Huang–Rhys factor is 17. That makes the band 0.61 eV wide at half its height in the cold, and 0.67 eV at 300 K. The two states' parabolas cross 0.34 eV up, which is the classical barrier to capture without light. Any error in HSE06's gap passes into these energies. Stiff modes rule the phonons' mean energy, so the Huang–Rhys factor is a lower bound. In our tests in GaN, this method's emission peaks were 0.15 to 0.9 eV too low.", "These further numbers aren't settled. States at a charge of 0 and −1 aren't counted, since this method can't put a further, loosely held hole on the same footing as the trapped first one. If they are counted, then by r²SCAN's own states, at +3, +2, +1, 0, −1, −2 and −3, without the trapped one, (+1/0) lies 0.90 eV above the valence-band top, (0/−1) lies 1.53 eV above the valence-band top and (−1/−2) lies 2.02 eV above the valence-band top.", "By this method a hole also traps itself in the perfect crystal, by 0.31 eV, so no more than the rest of its depth binds it to the defect. Whether a charge more positive than −1 is stable isn't known, since that turns on an energy that this method can't give.", "These numbers aren't settled, and are only for information. The charges that came out stable are +2, +1, −2 and −3. With the Fermi level at the valence-band top, the formation energy came out at 9.08 eV or less at a charge of −1. A bound isn't a run's energy, but that of the next charge with a weakly bound carrier added. Counted from the valence-band top, the runs put the level (+2/+1) at 0.57 eV and the level (+1/−2) at 1.38 eV.", "O₂ is taken as no richer than at 1000 K and 1 bar, and all else is at 0 K. With the Fermi level less than 1.05 eV below the conduction-band bottom its energy is below zero, so it would form until it had pushed the Fermi level back.", "The size correction reaches 2.6 eV, so the energy at a charge of −3 is less sure. Only the nearest neighbours are listed, so longer bonds may be left out. HSE06 often makes so wide a gap too narrow, by a few tenths of an eV or, in the widest, by over 2 eV, so levels may lie further from one edge or both than is given, and one just inside the true gap may be missed. The edges' error also passes into the formation energies of charged states, and of those with a shallow or localised carrier."]}, "run_times": {"this_property": ["Our DFT code, r²SCAN single point (14 atoms, 4×4×4 k-mesh): 5 s on 4 vCPUs (Intel Xeon 6975P-C).", "Our DFT code, HSE06 single point with band energies (14 atoms, 48 k-points, bands at 2 k-points): 25 s on 16 vCPUs (Intel Xeon).", "Our DFT code, r²SCAN single point with band energies (14 atoms, 5×5×5 k-mesh, bands at 4 k-points): 9 s on 4 vCPUs (Intel Xeon 6975P-C).", "Our DFT code, r²SCAN DFPT Γ-point phonons, permittivity and Born charges with their ground state (14 atoms, 4×4×4 k-mesh, further k-points of its own for the field's response): 63 s on 4 vCPUs (Intel Xeon 6975P-C).", "pydefect, finite-size charge corrections, 69 runs: 2 to 5 s each on 4 vCPUs, summing to 2.9 min.", "Its runs, timed or not, include those on the perfect crystal, and any on an element, but not those behind its hull of competing phases."]}}